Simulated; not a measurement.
{"formula": "CdAlSbTe", "space_group": "R3m", "property": "point defect", "of": {"defect": "Sb vacancy"}, "method": {"name": "r²SCAN+rVV10 supercell at one k-point, searched from several starting structures in PBEsol, corrected for its size, and set against HSE06's band edges", "program": "VASP 6.6.1, with our DFT code for the band edges and the permittivity, and pydefect 0.10.1 for the correction", "known_error": "Seven anion vacancies' levels were 0.6 eV from measured ones on average; formation energies were 0.5 eV off for Schottky and Frenkel pairs, nearly all in halides, and a like calculation of neutral oxygen vacancies was 0.8 eV off."}, "notes": ["Charges from +3 to −3 were calculated, in a supercell of 48 atoms whose images lie 11.8 Å apart. There, at one mean-value k-point, away from Γ, VASP relaxed 21 defect structures with PBEsol, and then, with r²SCAN+rVV10, the best at each charge that the defect held. A relaxation stops, often at its first step in the second functional, once it is predicted to gain under 4 meV more in the first or 8 meV in the second, and that gain is counted. One that runs out of steps may have up to 50 meV left. The size correction (after Kumagai and Oba) uses a static permittivity of 11.0 to 11.6 by axis.", "The remaining notes are on the crystal's structure and ground state.", "The gap in r²SCAN+rVV10 is typically 20 to 30% too narrow, by our tests.", "With spin–orbit coupling a gap in r²SCAN+rVV10 is usually too narrow, so it needn't be nearer the real one than the gap without."], "caution": "Some of these results are doubtful; see the notes after them.", "values": {"host_band_gap_eV": 1.78, "stable_charges": [3, 1, 0, -1, -2, -3], "further_charges_may_be_stable": true, "transition_levels": [{"charges": "+3/+1", "above_valence_band_eV": 0.1, "below_conduction_band_eV": 1.68}, {"charges": "+1/0", "above_valence_band_eV": 0.5, "below_conduction_band_eV": 1.27}, {"charges": "0/-1", "above_valence_band_eV": 0.65, "below_conduction_band_eV": 1.12}, {"charges": "-1/-2", "above_valence_band_eV": 1.06, "below_conduction_band_eV": 0.72}, {"charges": "-2/-3", "above_valence_band_eV": 1.59, "below_conduction_band_eV": 0.18}], "formation_energy_with_fermi_level_at_valence_band_top_eV": {"+3": 2.11, "+2": 2.58, "+1": 2.31, "0": 2.81, "-1": 3.47, "-2": 4.53, "-3": 6.12}, "formation_energy_with_fermi_level_in_mid_gap_eV": 2.58, "growth_for_these_energies": {"favours_the_defect": "most", "chemical_potentials_from_elements_at_0_K_eV": {"Sb": -0.47}, "in_equilibrium_with": ["the phases into which the crystal would decompose, in its place", "elemental Al", "solid AlSb from the Materials Project"]}, "opposite_growth": {"chemical_potentials_from_elements_at_0_K_eV": {"Sb": 0.0}, "in_equilibrium_with": ["the phases into which the crystal would decompose, in its place", "elemental Sb"], "adds_to_formation_energy_eV": 0.48}, "unpaired_electrons": {"+3": 0, "+1": 0, "0": 1, "-1": 0, "-2": 1, "-3": 0}, "capture_of_a_carrier": {"charge_before": -2, "captures": "hole", "zero_phonon_line_eV": 1.06, "relaxation_energy_eV": 0.19, "mean_phonon_energy_meV": 26, "huang_rhys_factor": 7.4, "classical_barrier_to_nonradiative_capture_eV": 1.01, "emission_peak_if_radiative_eV": 0.87, "emission_width_at_300_K_eV": 0.24}}, "structure": {"cell": {"a": 4.44, "c": 22.177}, "sites": [["Cd", "3a", 0, 0, 0], ["Al", "3a", 0, 0, 0.4946], ["Sb", "3a", 0, 0, 0.1249], ["Te", "3a", 0, 0, 0.614]], "relaxed_in": "r²SCAN+rVV10", "starting_structure": "a calculated one from the Materials Project"}, "ground_state": {"method": "r²SCAN+rVV10", "program": "our DFT code", "energy_above_hull_meV_per_atom": 15, "magnetic_order": "none"}, "notes_on_the_results": {"notes": ["Aligned by the mean electrostatic potential, HSE06's valence-band top lies 0.21 eV below r²SCAN+rVV10's, and its conduction-band bottom 0.08 eV above r²SCAN+rVV10's, whose gap is 1.49 eV with the supercell's settings. These values leave out spin–orbit coupling, which narrows the ground state's gap by 0.23 eV. Unless it is said below, a deep level stays put while those edges move, so its depth changes by that edge's shift.", "The level (+3/+1) takes more than one electron at once (negative U), and there the charge +2 lies 0.37 eV higher.", "At a charge of +3, its 3 nearest Al (at first 2.69 Å away) move about 0.7 Å outwards, and its nearest Cd (at first 2.77 Å away) moves about 0.85 Å outwards. At a charge of +1, one Cd atom nearby moves 1.3 Å towards the site, and then has 1 Al at 2.77 Å and 2 Te at 3.03 Å. At a charge of 0, with one unpaired electron and 53% of the atoms' spin on one Cd and two Al, one Cd atom nearby moves 3.0 Å, into the empty site, and then has 3 Al at 2.75 to 3.04 Å. At a charge of −1, one Cd atom nearby moves 3.0 Å, into the empty site, and then has 3 Al at 2.61 to 2.95 Å. At a charge of −2, with one unpaired electron and 42% of the atoms' spin on one Al and one Cd, one Cd atom nearby moves 2.9 Å, into the empty site, and then has 3 Al at 2.59 to 2.71 Å.", "These energies put the crystal 15 meV per atom above its competing phases of other formulas, which is within the functional's error, so it is taken as level with them, which narrows the chemical potentials' range or fixes them.", "At a charge of −2 the defect can capture a hole from the valence-band top, which frees 1.06 eV. The atoms then move, by 3.3 amu^½ Å in mass-weighted distance, and give 0.19 eV to phonons, so the emission peaks at 0.87 eV. Of that relaxation, 0.02 eV is the correction for the cell's size, mostly for the ions' polarisation beyond it. The motion and its forces are only those within the cell. By the forces that set off that motion, the phonons' mean energy is 26 meV, and so the Huang–Rhys factor is 7.4. That makes the band 0.16 eV wide at half its height in the cold, and 0.24 eV at 300 K. The two states' parabolas cross 1.0 eV up, which is the classical barrier to capture without light. Any error in HSE06's gap passes into these energies. Stiff modes rule the phonons' mean energy, so the Huang–Rhys factor is a lower bound. In our tests in GaN, this method's emission peaks were 0.15 to 0.9 eV too low.", "That near the valence-band top, and at so high a charge, (+3/+1) may not lie in the gap at all, given the error of the correction for the cell's size. That near the conduction-band bottom, and at so high a charge, (−2/−3) may not lie in the gap at all, given the error of the correction for the cell's size.", "These further numbers aren't settled. At a charge of 0 the search for a trapped hole found one that is bound by 0.64 eV, but only 21% of it lies on its leading atom. The distortion that traps the hole costs 0.23 eV, so that its light would peak at 0.90 eV.", "With the Fermi level at the valence-band top, Te on Sb's site and a distant vacancy of Te together cost 1.5 eV less, so there this vacancy may turn into such a pair.", "The size correction reaches 1.8 eV, so the energy at a charge of −3 is less sure. The level (+3/+1) lies inside r²SCAN's own valence band, and would leave the gap if it moved with that edge to HSE06's. The charge 0 is stable by only 0.07 eV, which is within this method's error, so it may not be stable at all. Its structure at a charge of −3 isn't described here, and may differ by bonds that are broken or made. At a charge of 0, −1 and −2 it has in effect become Cd on Sb's site beside a vacancy of Cd. No barrier to that change was calculated, so a plain vacancy may persist, with other levels. Only the nearest neighbours are listed, so longer bonds may be left out."]}, "run_times": {"this_property": ["Our DFT code, r²SCAN single point, 2 runs (4 atoms): 2 s (75 k-points) and 7 s (338 k-points) on 4 vCPUs.", "Our DFT code, r²SCAN single point with band energies, 3 runs (4 atoms): from 3 s (75 k-points, bands at 3 k-points) to 14 s (196 k-points, bands at 4 k-points) on 4 vCPUs (AMD EPYC), summing to 23 s.", "Our DFT code, HSE06 single point with band energies (4 atoms, 75 k-points, bands at 1 k-point): 25 s on 16 vCPUs (AMD EPYC).", "Our DFT code, r²SCAN DFPT Γ-point phonons, permittivity and Born charges with their ground state (4 atoms, 108 k-points, 432-point k-mesh for the density and further k-points of its own for the field's response): 3.5 min on 4 vCPUs (Intel Xeon).", "pydefect, finite-size charge corrections, 33 runs: 2 to 3 s each on 4 vCPUs, summing to 72 s.", "Its runs, timed or not, include those on the perfect crystal, and any on an element, but not those behind its hull of competing phases."]}}